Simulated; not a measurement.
{"material": "amorphous Si₇₀N₁₈B₁₂ at 2.525 g/cm³", "family": "covalent amorphous films", "design": {"base": "Si", "second": "N", "second_percent": 18, "third": "B", "third_percent": 12, "fourth": null, "fourth_percent": 0, "packing": 101}, "nominal_atomic_percent": {"B": 12.0, "N": 18.0, "Si": 70.0}, "method": "One cell of this glass, which learned potentials quenched from the melt and DFT then relaxed. One cell's values scatter about the glass's. Springs hindered gas molecules from forming while it was hot, and where there is Si they also hinder any O from bonding to C or H. The density is an input. So fast a quench leaves far more dangling bonds than a real film has, and the composition may really crystallise or unmix. VASP then calculated the cells in r²SCAN+rVV10 at one k-point, without spin. A cell counts as relaxed if no force is over 0.15 eV/Å. A learned potential proposes how the ions follow a strain or a field, and directions in which it slides are pinned. That can leave one cell's modulus a fifth too high. The moduli are Voigt's averages, an upper bound. Neighbours are counted within 0.4 Å of the sum of their covalent radii but not across four-membered rings, and their means are over the atoms other than hydrogen. The mean bond length averages each kind of bond's median, and leaves out bonds to hydrogen. The formation energy is from the elements' crystals and molecules, whose runs had their own cutoff and k-meshes, with no correction. The electrons' responses are plain r²SCAN's. The spectrum is of independent electrons on a finer mesh, with the empty bands raised by HSE06's shift. The index is at 633 nm, from ε∞ in a finite field, with that spectrum's dispersion. A defect's absorption can pull a cell's index below √ε∞.", "check_against_measurements": {"summary": "Against measurements on deposited films, at their measured densities, this method's mean error, and its root-mean-square error in a change, were: Young's modulus 15% high and 31% (9 cases, and 4 with no value); index 31% high and 76% (10 cases, and 7 with no value); dielectric constant κ 4% low and 23% (13 cases, and 1 with no value). Over amorphous materials of all sorts, they were 1% high and 2% for 50 bond lengths, and 1% high and 13% for 53 coordination numbers. The index did no better than predicting no change. No formation energy or thermal conductivity was compared.", "properties": {"Young's modulus": {"bar": "missed, with an error in a change of 31%, against a bar of 22% and 143% for predicting no change", "least_change_taken_as_resolved": "37%"}, "dielectric constant κ": {"bar": "missed, with an error in a change of 23%, against a bar of 15% and 40% for predicting no change", "least_change_taken_as_resolved": "27%"}, "mean bond length": {"bar": "missed, with an error in a change of 2.7% among films, against a bar of 2% and 22% for predicting no change", "least_change_taken_as_resolved": "4%"}, "mean coordination number": {"bar": "missed, with an error in a change of 13% (15% among films), against a bar of 10% and 69% for predicting no change", "least_change_taken_as_resolved": "17%"}}, "failed": {"refractive index": "an error in a change of 76%, against a bar of 3.5% and 18% for predicting no change"}}, "atoms_in_the_cell": {"B": 12, "N": 18, "Si": 70}, "density_g_per_cm3": 2.525, "youngs_modulus_gpa": 135.063, "mean_coordination": 3.74, "mean_bond_length_angstrom": 2.12, "formation_energy_ev_per_atom": -0.091, "pressure_gpa": 3.026, "bulk_modulus_gpa": 100.999, "shear_modulus_gpa": 52.878, "failures": [], "structure_from_the_learned_potential": {"cubic_cell_side_angstrom": 11.558, "positions_angstrom": {"B": [[3.365, 6.86, 2.11], [7.838, 5.741, 1.212], [0.926, 6.481, 2.537], [2.564, 5.376, 3.918], [0.273, 5.682, 4.927], [5.434, 3.426, 2.558], [5.854, 7.152, 1.973], [10.103, 5.499, 2.359], [5.535, 1.972, 0.48], [6.611, 9.189, 3.264], [10.253, 7.68, 4.857], [1.781, 3.927, 5.759]], "N": [[6.432, 6.101, 1.155], [6.031, 2.355, 1.867], [11.22, 8.59, 5.404], [9.02, 8.085, 4.276], [3.581, 5.7, 2.946], [7.692, 5.756, 4.98], [0.648, 4.781, 5.981], [10.407, 4.111, 2.577], [2.85, 4.375, 4.888], [4.482, 7.658, 1.671], [10.488, 6.242, 4.999], [1.663, 2.603, 6.301], [1.989, 7.062, 1.714], [5.787, 3.945, 3.87], [6.656, 7.707, 3.01], [1.229, 5.949, 3.855], [11.145, 6.429, 2.013], [8.675, 5.955, 2.354]], "Si": [[9.957, 9.699, 1.681], [3.57, 2.136, 9.034], [8.549, 9.658, 3.612], [6.105, 9.036, 9.607], [3.921, 4.488, 1.709], [0.344, 8.305, 7.005], [8.756, 5.243, 11.06], [5.332, 6.864, 9.704], [4.802, 10.258, 8.162], [3.223, 9.509, 5.103], [0.359, 10.74, 2.452], [1.674, 11.116, 5.998], [0.856, 11.21, 0.088], [2.696, 9.642, 8.763], [5.229, 5.474, 0.001], [5.074, 4.77, 7.053], [2.673, 0.451, 10.51], [6.7, 0.838, 10.83], [1.552, 7.519, 0.069], [1.878, 3.645, 9.881], [6.036, 10.432, 1.83], [6.048, 8.84, 6.676], [4.07, 9.338, 1.322], [11.054, 4.605, 7.323], [6.167, 0.512, 4.886], [9.288, 5.579, 6.11], [2.142, 3.405, 0.649], [3.592, 1.472, 0.784], [2.946, 0.808, 2.971], [8.395, 6.933, 7.734], [8.885, 11.184, 7.348], [7.016, 10.129, 11.354], [0.658, 1.446, 2.99], [6.768, 0.968, 2.645], [11.489, 3.173, 1.496], [10.373, 11.38, 10.56], [7.339, 5.656, 9.318], [5.588, 0.839, 8.737], [7.058, 1.026, 6.955], [3.629, 6.313, 8.173], [0.682, 10.414, 7.959], [2.548, 9.546, 11.07], [10.925, 7.691, 0.815], [10.755, 0.59, 8.44], [7.37, 4.016, 4.554], [2.673, 8.054, 6.92], [5.43, 3.338, 10.509], [4.143, 1.487, 4.924], [9.831, 7.238, 10.402], [7.898, 9.176, 8.032], [11.347, 2.901, 8.952], [0.554, 1.623, 5.358], [6.613, 3.684, 8.448], [9.031, 1.001, 2.178], [4.483, 3.732, 5.046], [9.837, 2.06, 5.39], [11.41, 10.22, 4.799], [9.221, 3.041, 3.342], [6.534, 6.493, 6.345], [8.003, 6.878, 3.634], [10.166, 3.334, 10.986], [1.777, 6.017, 9.668], [9.177, 9.472, 10.991], [2.544, 10.018, 2.93], [9.382, 11.317, 5.064], [2.865, 1.461, 6.842], [8.06, 3.087, 6.64], [8.908, 1.422, 11.429], [11.292, 6.644, 8.58], [5.52, 9.886, 4.754]]}}, "structure_relaxed_by_dft": {"cubic_cell_side_angstrom": 11.558, "positions_angstrom": {"B": [[3.346, 6.81, 2.043], [7.827, 5.698, 1.237], [0.919, 6.451, 2.52], [2.565, 5.367, 3.885], [0.285, 5.721, 4.921], [5.511, 3.401, 2.569], [5.821, 7.114, 1.966], [10.083, 5.493, 2.376], [5.678, 1.994, 0.489], [6.574, 9.163, 3.221], [10.231, 7.695, 4.823], [1.787, 3.972, 5.753]], "N": [[6.424, 6.05, 1.163], [6.191, 2.368, 1.893], [11.207, 8.595, 5.366], [8.968, 8.085, 4.294], [3.55, 5.619, 2.851], [7.687, 5.743, 5.02], [0.657, 4.829, 5.989], [10.404, 4.099, 2.564], [2.869, 4.412, 4.892], [4.459, 7.629, 1.632], [10.488, 6.266, 4.972], [1.646, 2.634, 6.257], [1.964, 7.021, 1.677], [5.794, 3.934, 3.892], [6.605, 7.663, 3.016], [1.237, 5.961, 3.843], [11.122, 6.418, 2.023], [8.655, 5.922, 2.388]], "Si": [[9.93, 9.729, 1.724], [3.626, 2.19, 9.142], [8.496, 9.655, 3.622], [6.094, 9.031, 9.622], [3.976, 4.387, 1.671], [0.313, 8.317, 6.983], [8.756, 5.214, 11.084], [5.355, 6.851, 9.736], [4.767, 10.226, 8.172], [3.223, 9.49, 5.083], [0.4, 10.72, 2.419], [1.69, 11.129, 5.89], [0.902, 11.09, 0.062], [2.658, 9.633, 8.746], [5.253, 5.408, 11.547], [5.079, 4.768, 7.064], [2.298, 1.238, 10.906], [6.763, 0.824, 10.777], [1.492, 7.494, 0.049], [1.861, 3.725, 9.775], [6.028, 10.432, 1.787], [6.053, 8.893, 6.639], [4.051, 9.326, 1.265], [11.037, 4.642, 7.308], [6.155, 0.492, 4.875], [9.285, 5.661, 6.093], [2.115, 3.398, 0.561], [3.867, 1.304, 0.935], [2.98, 0.849, 3.062], [8.426, 6.971, 7.754], [8.921, 11.151, 7.342], [7.044, 10.137, 11.338], [0.675, 1.443, 2.938], [6.844, 0.933, 2.67], [11.494, 3.197, 1.476], [10.425, 11.356, 10.544], [7.382, 5.672, 9.314], [5.578, 0.796, 8.709], [7.04, 0.915, 6.935], [3.652, 6.319, 8.176], [0.687, 10.45, 7.861], [2.504, 9.456, 11.044], [10.885, 7.716, 0.869], [10.777, 0.604, 8.42], [7.389, 3.998, 4.567], [2.651, 8.039, 6.929], [5.421, 3.302, 10.489], [4.135, 1.479, 5.047], [9.81, 7.232, 10.439], [7.897, 9.182, 8.048], [11.325, 2.913, 8.906], [0.554, 1.65, 5.319], [6.63, 3.715, 8.456], [9.109, 0.956, 2.205], [4.48, 3.737, 5.078], [9.831, 2.06, 5.462], [11.392, 10.233, 4.783], [9.246, 3.019, 3.375], [6.53, 6.514, 6.402], [7.965, 6.863, 3.645], [10.176, 3.317, 10.968], [1.748, 6.082, 9.632], [9.193, 9.468, 10.994], [2.585, 10.039, 2.916], [9.38, 11.315, 5.05], [2.772, 1.471, 6.938], [7.977, 2.982, 6.636], [8.958, 1.395, 11.452], [11.241, 6.68, 8.566], [5.495, 9.88, 4.707]]}}, "run_times": ["melt and quenches on learned NEPs in LAMMPS, and an anneal on PET-MAD-S 1.6, 6 runs (100 atoms): 3,446 to 3,553 s each on 4 vCPUs (AMD EPYC).", "r²SCAN+rVV10 relaxation in VASP, 6 runs (100 atoms): 480 to 857 s each on 16 vCPUs (AMD EPYC, Intel Xeon).", "r²SCAN response to a field in VASP, with no result, 2 runs: 76 to 90 s each on 16 vCPUs (AMD EPYC).", "r²SCAN+rVV10 elastic constants in VASP, 6 runs (100 atoms): 993 to 1,242 s each on 16 vCPUs (AMD EPYC).", "HSE06 levels in VASP, 4 runs (100 atoms): 100 to 196 s each on 16 vCPUs (AMD EPYC, Intel Xeon).", "r²SCAN optical spectrum in VASP, 4 runs (100 atoms): 436 to 765 s each on 16 vCPUs (AMD EPYC, Intel Xeon).", "r²SCAN response to a field in VASP, 2 runs (100 atoms): 2,138 to 3,204 s each on 16 vCPUs (AMD EPYC).", "r²SCAN+rVV10 force constants in VASP, 2 runs (100 atoms): 914 to 936 s each on 16 vCPUs (AMD EPYC)."]}